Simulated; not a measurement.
{"material": "amorphous Hf₅₀Mg₅₀ oxynitride with 45% N", "family": "amorphous high-κ oxides", "design": {"base": "Hf", "second": "Mg", "second_percent": 50, "third": null, "third_percent": 0, "fourth": null, "fourth_percent": 0, "nitrogen": 45}, "nominal_atomic_percent": {"Hf": 22.48, "Mg": 22.48, "N": 24.77, "O": 30.28}, "method": "One cell of this glass, which learned potentials quenched from the melt and DFT then relaxed. One cell's values scatter about the glass's. Springs kept the hot anions from pairing. So fast a quench leaves more disorder than a real glass has, and the composition may really crystallise or unmix. VASP then calculated the cells in r²SCAN+rVV10 at one k-point, without spin. A cell counts as relaxed if no force is over 0.15 eV/Å. A learned potential proposes how the ions follow a strain or a field, and directions in which it slides are pinned. That can leave one cell's modulus a fifth too high. The moduli are Voigt's averages, an upper bound. Neighbours are counted within 1.32 times the cation's usual distance to its three nearest anions, and their means are over the cations. The mean bond length averages each kind of bond's median. The formation energy is from the elements' crystals and molecules, whose runs had their own cutoff and k-meshes, with no correction. The electrons' responses are plain r²SCAN's. The spectrum is of independent electrons on a finer mesh, with the empty bands raised by HSE06's shift. Tauc's line is fitted where α is 30,000 to 200,000 per cm, and no gap is given where it ends well below the cells' lowest transitions. The index is at 633 nm, from ε∞ in a finite field, with that spectrum's dispersion.", "check_against_measurements": {"summary": "Against measurements on dense films and bulk glasses of oxides and oxynitrides, this method's mean error, and its root-mean-square error in a change, were: density 1% low and 5% (45 cases); Young's modulus 18% low and 21% (29 cases); index 1% high and 3% (34 cases); dielectric constant κ 3% low and 37% (76 cases); Tauc gap 13% low and 23% (31 cases, and 1 with no value). Over amorphous materials of all sorts, they were 1% high and 2% for 50 bond lengths, and 1% high and 13% for 53 coordination numbers. No formation energy or thermal conductivity was compared.", "properties": {"density": {"bar": "met", "least_change_taken_as_resolved": "12%"}, "Young's modulus": {"bar": "missed, with an error in a change of 21% (23% among films), against a bar of 11% and 64% for predicting no change", "least_change_taken_as_resolved": "26%"}, "refractive index": {"bar": "missed, with an error in a change of 4.1% among films, against a bar of 3.5% and 19% for predicting no change", "least_change_taken_as_resolved": "7%"}, "dielectric constant κ": {"bar": "missed, with an error in a change of 37% (45% among films), against a bar of 15% and 90% for predicting no change", "least_change_taken_as_resolved": "57%"}, "Tauc gap": {"bar": "missed, with an error in a change of 23%, against a bar of 9% and 39% for predicting no change", "least_change_taken_as_resolved": "26%"}, "mean bond length": {"bar": "missed, with an error in a change of 2.7% among films, against a bar of 2% and 22% for predicting no change", "least_change_taken_as_resolved": "4%"}, "mean coordination number": {"bar": "missed, with an error in a change of 13% (15% among films), against a bar of 10% and 69% for predicting no change", "least_change_taken_as_resolved": "17%"}}}, "atoms_in_the_cell": {"Hf": 22, "Mg": 22, "N": 24, "O": 30}, "density_g_per_cm3": 6.66, "youngs_modulus_gpa": 113.945, "mean_coordination": 4.932, "mean_bond_length_angstrom": 2.088, "formation_energy_ev_per_atom": -2.375, "static_dielectric_constant": 14.822, "refractive_index": 2.16, "tauc_gap_ev": 3.37, "bulk_modulus_gpa": 90.008, "shear_modulus_gpa": 44.199, "electronic_dielectric_constant": 4.419, "hse06_gap_between_levels_at_gamma_ev": 3.023, "failures": [], "structure_from_the_learned_potential": {"cubic_cell_side_angstrom": 10.993, "positions_angstrom": {"Hf": [[3.972, 8.185, 9.472], [7.712, 7.967, 3.764], [8.109, 0.71, 6.652], [6.785, 2.019, 3.686], [3.425, 5.936, 7.352], [0.263, 1.31, 6.875], [8.268, 10.56, 1.295], [9.415, 3.587, 1.175], [1.381, 3.395, 3.543], [8.067, 8.509, 8.005], [2.616, 9.477, 6.184], [10.561, 9.196, 5.713], [5.064, 0.055, 7.119], [3.449, 2.735, 9.358], [4.929, 7.373, 4.8], [9.318, 5.913, 9.9], [5.197, 10.53, 3.501], [2.553, 8.201, 1.977], [0.97, 0.56, 0.788], [0.322, 6.838, 7.657], [8.716, 3.831, 7.656], [7.118, 8.022, 10.937]], "Mg": [[1.979, 0.5, 4.186], [0.595, 3.302, 9.719], [7.213, 5.475, 2.052], [6.243, 2.456, 0.821], [10.303, 6.184, 2.384], [3.587, 5.041, 0.654], [5.209, 7.468, 1.965], [1.662, 6.823, 4.514], [9.219, 6.179, 5.802], [9.005, 4.25, 3.906], [2.044, 3.535, 6.576], [0.031, 9.374, 2.891], [10.438, 9.128, 9.768], [2.15, 0.061, 8.847], [9.176, 1.63, 9.909], [6.605, 10.855, 9.732], [5.569, 3.033, 7.196], [6.441, 6.09, 7.34], [1.718, 6.364, 10.202], [5.942, 5.254, 9.874], [3.926, 5.037, 3.758], [3.466, 2.178, 1.652]], "N": [[9.335, 1.832, 7.856], [3.928, 10.743, 5.196], [7.709, 3.405, 2.422], [7.582, 1.139, 0.098], [10.663, 4.088, 2.726], [7.632, 6.854, 9.27], [10.011, 8.709, 7.77], [4.846, 6.566, 8.664], [1.247, 9.62, 4.621], [6.178, 6.463, 3.527], [1.596, 2.149, 8.304], [6.99, 10.332, 7.681], [3.71, 9.804, 8.049], [4.857, 1.498, 8.487], [7.329, 8.66, 1.895], [8.453, 9.468, 10.364], [5.126, 1.599, 2.668], [8.991, 5.579, 0.907], [1.115, 2.195, 5.259], [9.763, 5.519, 7.849], [6.541, 1.739, 5.791], [0.067, 7.165, 5.717], [3.508, 7.012, 3.365], [3.172, 7.272, 0.282]], "O": [[6.132, 9.055, 4.625], [1.533, 5.187, 7.499], [4.883, 3.644, 10.801], [1.797, 1.615, 2.551], [10.926, 7.104, 9.977], [0.762, 10.495, 10.113], [7.624, 7.358, 6.342], [7.332, 0.196, 3.172], [5.598, 9.146, 10.315], [3.816, 3.887, 7.585], [3.1, 7.516, 5.992], [4.356, 9.34, 2.241], [1.668, 9.987, 1.815], [9.425, 8.997, 4.067], [6.807, 4.273, 8.156], [8.623, 4.184, 5.733], [2.161, 4.425, 10.307], [4.983, 5.682, 5.946], [0.738, 7.442, 2.57], [10.718, 2.145, 0.194], [8.9, 6.235, 3.777], [3.104, 4.017, 2.313], [10.177, 10.779, 1.691], [9.421, 3.791, 9.882], [2.217, 7.401, 8.533], [2.267, 4.762, 4.807], [2.724, 1.464, 10.89], [1.101, 10.501, 7.166], [9.756, 0.181, 5.739], [5.981, 6.224, 0.636]]}}, "structure_relaxed_by_dft": {"cubic_cell_side_angstrom": 10.958, "positions_angstrom": {"Hf": [[3.931, 8.174, 9.44], [7.695, 7.936, 3.773], [8.081, 0.7, 6.599], [6.754, 2.035, 3.684], [3.407, 5.904, 7.336], [0.263, 1.297, 6.841], [8.234, 10.509, 1.287], [9.381, 3.566, 1.152], [1.409, 3.397, 3.523], [8.04, 8.512, 8.02], [2.604, 9.451, 6.152], [10.528, 9.166, 5.686], [5.054, 0.073, 7.078], [3.465, 2.719, 9.334], [4.928, 7.353, 4.825], [9.268, 5.89, 9.856], [5.19, 10.521, 3.491], [2.543, 8.186, 1.986], [0.987, 0.563, 0.785], [0.314, 6.803, 7.632], [8.669, 3.796, 7.646], [7.056, 8.005, 10.903]], "Mg": [[1.985, 0.48, 4.126], [0.607, 3.292, 9.675], [7.2, 5.462, 2.074], [6.226, 2.451, 0.844], [10.263, 6.158, 2.37], [3.598, 5.054, 0.656], [5.177, 7.449, 1.984], [1.676, 6.79, 4.5], [9.174, 6.136, 5.789], [9.001, 4.214, 3.894], [2.043, 3.511, 6.552], [0.029, 9.345, 2.864], [10.414, 9.095, 9.743], [2.132, 0.065, 8.809], [9.155, 1.603, 9.873], [6.499, 10.888, 9.687], [5.555, 3.032, 7.179], [6.434, 6.09, 7.349], [1.697, 6.357, 10.197], [5.934, 5.248, 9.848], [3.964, 5.025, 3.769], [3.465, 2.199, 1.622]], "N": [[9.301, 1.803, 7.826], [3.909, 10.727, 5.163], [7.687, 3.395, 2.422], [7.557, 1.133, 0.1], [10.648, 4.071, 2.697], [7.575, 6.82, 9.239], [9.978, 8.675, 7.744], [4.821, 6.562, 8.648], [1.248, 9.57, 4.591], [6.14, 6.428, 3.534], [1.59, 2.123, 8.271], [6.96, 10.302, 7.637], [3.688, 9.788, 8.004], [4.901, 1.491, 8.503], [7.301, 8.627, 1.892], [8.415, 9.425, 10.296], [5.109, 1.611, 2.652], [8.946, 5.555, 0.901], [1.123, 2.173, 5.219], [9.718, 5.483, 7.815], [6.484, 1.721, 5.782], [0.062, 7.126, 5.682], [3.488, 7.006, 3.375], [3.172, 7.253, 0.291]], "O": [[6.118, 9.028, 4.619], [1.516, 5.15, 7.491], [4.865, 3.633, 10.774], [1.8, 1.636, 2.516], [10.871, 7.084, 9.947], [0.8, 10.427, 10.094], [7.604, 7.352, 6.323], [7.321, 0.207, 3.178], [5.55, 9.149, 10.269], [3.803, 3.858, 7.568], [3.102, 7.491, 5.979], [4.355, 9.33, 2.236], [1.686, 9.999, 1.87], [9.393, 8.977, 4.031], [6.772, 4.261, 8.143], [8.592, 4.125, 5.711], [2.152, 4.424, 10.289], [4.986, 5.649, 5.952], [0.716, 7.431, 2.518], [10.692, 2.132, 0.178], [8.858, 6.196, 3.76], [3.129, 4.028, 2.309], [10.148, 10.725, 1.652], [9.356, 3.763, 9.843], [2.198, 7.372, 8.514], [2.293, 4.741, 4.82], [2.737, 1.444, 10.845], [1.074, 10.446, 7.132], [9.728, 0.184, 5.677], [5.949, 6.198, 0.652]]}}, "run_times": ["melt and quench on the learned potential PET-MAD-S 1.6 (with VASP's single points, to correct its pressure), 6 runs (98 to 102 atoms): 5,808 to 10,909 s each on 4 vCPUs (AMD EPYC).", "r²SCAN+rVV10 relaxation in VASP, 6 runs (98 to 102 atoms): 221 to 1,416 s each on 16 vCPUs (AMD EPYC, Intel Xeon).", "r²SCAN response to a field in VASP, 4 runs (98 to 102 atoms): 922 to 1,406 s each on 16 vCPUs (AMD EPYC, Intel Xeon).", "r²SCAN+rVV10 force constants in VASP, 4 runs (98 to 102 atoms): 556 to 882 s each on 16 vCPUs (AMD EPYC).", "r²SCAN+rVV10 elastic constants in VASP, 6 runs (98 to 102 atoms): 860 to 1,191 s each on 16 vCPUs (AMD EPYC, Intel Xeon).", "HSE06 levels in VASP, 4 runs (98 to 102 atoms): 140 to 197 s each on 16 vCPUs (AMD EPYC, Intel Xeon).", "r²SCAN optical spectrum in VASP, 4 runs (98 to 102 atoms): 536 to 744 s each on 16 vCPUs (AMD EPYC, Intel Xeon)."]}